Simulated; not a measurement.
{"title": "The residual resistivity of TaC (rock salt) with B on sites of C, 2.9 for each 100 of all its sites, which is 6% of its C sites", "composition, at.%": {"Ta": 50.0, "C": 47.1, "B": 2.9}, "the perfect crystal": "TaC (rock salt), Fm-3m (225)", "series": ["The residual resistivity of TaC (rock salt) with B on sites of C", "The residual resistivity of TaC (rock salt) with defects, about 3 for each 100 of all the crystal's sites", "The residual resistivity of carbides with B on sites of C, about 3 for each 100 of all the crystal's sites"], "method": "The Kubo–Greenwood formula, summed by our own script on the levels and velocities of plane-wave PAW DFT in VASP 6.6.1, in r²SCAN, PBEsol and LDA, all on structures that PBEsol relaxed at 520 eV on 2×2×2 k-points. Each method has one self-consistent run on each cell, on 8 other inequivalent k-points, at 400 eV, with a Gaussian smearing of 0.1 eV and the PBE PAW datasets B, C and Ta. The runs have no spin, and no moments were tried. A periodic cell conducts perfectly by itself, so each one's conductivity, as a mean over directions, was summed with an added scattering rate η of 0.1 to 0.5 eV (a Lorentzian's half width), and fitted to 1/(ρ + aη) + cη. The result is the cells' mean ρ, and the extrapolation is our own. The atoms are at rest, so it leaves out phonons, as well as grain boundaries, surfaces, spin–orbit coupling and localisation beyond the cell.", "structures found by": "Three supercells of different shapes each had 104 Ta and 104 C sites. In each, 6 random C atoms were replaced by B. Each cell was shaken and relaxed on the learned potential PET-MAD, and PBEsol then relaxed its atoms and its cell. The disorder is frozen in, and wasn't annealed. We didn't calculate whether the crystal would hold so much, or would hold it in this form, so a real film may instead have other defects, clusters or a second phase.", "our tests": "We compared about 680 of our results with about 3 defects for each 100 sites, in PBEsol, with the dilute limit by another method and program, which they needn't match exactly. In hosts with ample carriers, about 530 defects with no spin gave a median of 0.99 times that limit, with four fifths between 0.78 and 1.22 times, and all between 0.3 and 2.5. Another 70 weak scatterers, whose limit is under 5 µΩ·cm, gave 0.8 to 2.3 times, and 34 that were run with spin 0.2 to 1.9. In semimetals and other hosts with few carriers, 46 gave 0.1 to 3.3 times. That leaves out the cases that we call unresolved and ten whose guests lay in another place, and no larger amount was compared. The functionals share these errors, so their spread is no bound on them.", "lab check": "This method narrowly passed its lab check on crystals. r²SCAN (or PBEsol, for three with moments) was off by a factor of 1.32 on average, where our limit for passing is 1.35, against the measured residual resistivities of 21 crystals with 2 to 26% of vacancies or solutes. It gave 0.6 to 1.3 times the measured value, but 3.5 times for one nitride whose perfect crystal is unstable. It put in the right order all ten pairs that differ only in amount, and whose measured values differ by over 20%. None had interstitials or exchanged atoms, and none was of NiAl, TiN, Ru, Mo, Rh or Ir.", "doubts": ["Some of these results are doubtful; see the notes after them."], "results": {"r²SCAN": {"the residual resistivity, in µΩ·cm": 1.8, "the same from each cell alone, µΩ·cm": [1.8, 1.7, 1.9], "the same from η of 0.2 to 0.6 eV, µΩ·cm": 2.4, "the same for the perfect crystal, which should give zero, µΩ·cm": 0.1, "states at the Fermi level, per eV and atom": 0.29, "the perfect crystal's states there": 0.31}, "PBEsol": {"the residual resistivity, in µΩ·cm": 2.0, "the same from each cell alone, µΩ·cm": [2.0, 2.0, 2.2], "the same from η of 0.2 to 0.6 eV, µΩ·cm": 2.7, "the same for the perfect crystal, which should give zero, µΩ·cm": 0.1, "states at the Fermi level, per eV and atom": 0.31, "the perfect crystal's states there": 0.32}, "LDA": {"the residual resistivity, in µΩ·cm": 2.1, "the same from each cell alone, µΩ·cm": [2.0, 2.1, 2.1], "the same from η of 0.2 to 0.6 eV, µΩ·cm": 2.7, "the same for the perfect crystal, which should give zero, µΩ·cm": 0.1, "states at the Fermi level, per eV and atom": 0.31, "the perfect crystal's states there": 0.32}}, "the methods' range, as % of their mean": 15, "the resistivity over the number of defects for each 100 of all the sites, µΩ·cm": {"r²SCAN": 0.62, "PBEsol": 0.69, "LDA": 0.73}, "each element's rough share of the states at the Fermi level within the atoms' spheres, in r²SCAN, %": {"Ta": 85, "C": 14, "B": 1}, "the relaxed cells, in PBEsol": {"density, g/cm³": 14.5, "the perfect crystal's density, g/cm³": 14.6, "swelling over the perfect crystal with as many sites, % by volume (unsure by 0.5 points or more)": 0.5, "the largest principal strain of any cell against the perfect crystal, at equal volumes, % (unsure by up to 2 points)": 0.1, "rms move of the atoms from their sites, Å": 0.01, "shortest and typical distance from an atom of the first element to the nearest of the second, Å": {"B–B": [3.14, 4.74], "B–C": [3.14, 3.14], "B–Ta": [2.23, 2.24], "C–C": [3.12, 3.14], "C–Ta": [2.21, 2.22], "Ta–Ta": [3.12, 3.13]}}, "the first cell": {"vectors, Å": [[6.684, -8.906, 6.68], [-11.122, -6.665, 0.002], [4.455, -6.672, -11.122]], "atoms, Å": [["B", 0.01, -15.57, -4.44], ["B", -2.22, -11.12, -6.67], ["B", 2.23, -13.35, 0.01], ["B", 2.23, -4.45, -4.45], ["B", 4.45, -6.68, 0.0], ["B", 2.24, -17.8, -4.44], ["C", -2.22, -17.8, -4.44], ["C", -2.22, -8.89, -8.9], ["C", 6.69, -15.58, -2.21], ["C", 8.91, -13.35, -2.22], ["C", 0.01, -17.8, -2.21], ["C", 2.24, -11.12, -6.67], ["C", 4.46, -8.9, -6.67], ["C", -4.44, -13.35, -6.67], ["C", 2.24, -13.34, -4.46], ["C", 4.46, -11.12, -4.44], ["C", -4.45, -15.57, -4.44], ["C", 2.24, -15.57, -2.21], ["C", 4.46, -13.35, -2.22], ["C", 6.68, -11.12, -2.22], ["C", -2.22, -15.57, -2.21], ["C", -4.45, -8.9, -6.66], ["C", 4.47, -15.57, 0.01], ["C", 6.69, -13.35, 0.0], ["C", -2.21, -17.79, 0.01], ["C", 0.01, -8.89, -6.67], ["C", 2.23, -6.67, -6.68], ["C", -6.67, -11.12, -6.68], ["C", -2.22, -13.35, -4.44], ["C", 0.02, -11.11, -4.44], ["C", 2.23, -8.9, -4.45], ["C", 4.46, -6.68, -4.46], ["C", -4.44, -11.12, -4.44], ["C", 0.01, -13.34, -2.22], ["C", 2.23, -11.12, -2.22], ["C", 4.45, -8.9, -2.23], ["C", -4.44, -13.34, -2.23], ["C", 0.01, -15.57, 0.02], ["C", 4.46, -11.13, 0.01], ["C", -4.44, -15.57, 0.01], ["C", -4.45, -6.67, -4.44], ["C", 4.45, -13.35, 2.23], ["C", 6.68, -11.12, 2.23], ["C", -2.21, -15.56, 2.23], ["C", -2.22, -8.89, -4.44], ["C", 0.0, -6.67, -4.45], ["C", -6.66, -8.89, -4.45], ["C", -2.22, -11.12, -2.22], ["C", 0.01, -8.89, -2.22], ["C", 2.22, -6.67, -2.22], ["C", -6.67, -11.11, -2.22], ["C", -2.22, -13.34, 0.0], ["C", 0.0, -11.12, 0.01], ["C", 2.23, -8.89, 0.01], ["C", -4.44, -11.11, 0.0], ["C", 0.0, -13.35, 2.23], ["C", 2.23, -11.12, 2.23], ["C", 4.46, -8.9, 2.23], ["C", -4.44, -13.34, 2.23], ["C", -6.67, -6.66, -2.22], ["C", 2.23, -13.35, 4.47], ["C", 4.46, -11.13, 4.46], ["C", -4.44, -15.57, 4.45], ["C", -4.45, -8.89, -2.22], ["C", -2.22, -6.67, -2.22], ["C", 0.0, -4.45, -2.22], ["C", -8.9, -8.89, -2.22], ["C", -2.22, -8.89, 0.0], ["C", 0.0, -6.67, 0.0], ["C", 2.23, -4.45, 0.01], ["C", -6.67, -8.88, 0.0], ["C", -2.22, -11.12, 2.22], ["C", 0.01, -8.9, 2.23], ["C", 2.23, -6.68, 2.23], ["C", -6.67, -11.12, 2.23], ["C", -2.21, -13.35, 4.45], ["C", 0.01, -11.12, 4.45], ["C", 2.24, -8.9, 4.45], ["C", 4.46, -6.68, 4.46], ["C", 0.01, -17.8, -6.67], ["C", -6.67, -4.44, -0.01], ["C", 6.7, -17.8, -4.44], ["C", 8.92, -15.58, -4.44], ["C", 0.01, -20.03, -4.44], ["C", -4.45, -6.67, 0.0], ["C", -2.22, -4.45, 0.0], ["C", 0.01, -2.23, 0.0], ["C", -8.9, -6.67, 0.0], ["C", -4.45, -8.9, 2.22], ["C", -2.22, -6.67, 2.22], ["C", 0.01, -4.45, 2.23], ["C", -4.44, -15.57, -8.89], ["C", 2.24, -15.57, -6.68], ["C", 4.46, -13.35, -6.67], ["C", 6.69, -11.13, -6.67], ["C", -2.22, -15.58, -6.67], ["C", 4.48, -15.57, -4.44], ["C", 6.69, -13.35, -4.44], ["C", -2.22, -13.35, -8.9], ["C", 0.01, -11.11, -8.9], ["C", 2.23, -8.9, -8.9], ["C", 4.46, -6.68, -8.9], ["C", -4.45, -11.12, -8.9], ["C", 0.02, -13.35, -6.67], ["Ta", 6.68, -13.35, -6.67], ["Ta", 2.24, -20.04, -4.44], ["Ta", 4.48, -17.8, -4.44], ["Ta", 6.7, -15.58, -4.44], ["Ta", 8.91, -13.36, -4.44], ["Ta", 0.01, -13.34, -8.89], ["Ta", 2.24, -11.12, -8.89], ["Ta", 4.46, -8.9, -8.89], ["Ta", -2.21, -17.8, -6.67], ["Ta", 0.01, -15.57, -6.69], ["Ta", 2.24, -13.34, -6.68], ["Ta", 4.47, -11.13, -6.67], ["Ta", -0.01, -17.82, -4.44], ["Ta", 2.26, -15.55, -4.44], ["Ta", 4.47, -13.34, -4.45], ["Ta", 6.68, -11.13, -4.44], ["Ta", 0.01, -20.03, -2.22], ["Ta", 2.24, -17.8, -2.2], ["Ta", 4.47, -15.57, -2.22], ["Ta", 6.69, -13.35, -2.22], ["Ta", -4.44, -13.34, -8.89], ["Ta", -2.22, -11.12, -8.91], ["Ta", 0.01, -8.89, -8.9], ["Ta", 2.23, -6.68, -8.9], ["Ta", -4.44, -15.57, -6.67], ["Ta", -2.21, -13.36, -6.67], ["Ta", 0.02, -11.12, -6.68], ["Ta", 2.23, -8.9, -6.67], ["Ta", 4.45, -6.68, -6.68], ["Ta", -2.23, -15.57, -4.44], ["Ta", 0.01, -13.33, -4.45], ["Ta", 2.24, -11.12, -4.45], ["Ta", 4.45, -8.9, -4.45], ["Ta", -2.22, -17.79, -2.22], ["Ta", 0.01, -15.57, -2.2], ["Ta", 2.23, -13.35, -2.23], ["Ta", 4.46, -11.13, -2.22], ["Ta", 0.01, -17.8, 0.01], ["Ta", 2.23, -15.59, 0.01], ["Ta", 4.47, -13.35, 0.0], ["Ta", 6.69, -11.13, 0.01], ["Ta", -4.45, -11.13, -6.67], ["Ta", -2.21, -8.88, -6.67], ["Ta", 0.01, -6.67, -6.67], ["Ta", 2.23, -4.45, -6.69], ["Ta", -4.44, -13.34, -4.45], ["Ta", -2.21, -11.12, -4.43], ["Ta", 0.0, -8.89, -4.44], ["Ta", 2.23, -6.69, -4.45], ["Ta", -4.45, -15.57, -2.22], ["Ta", -2.21, -13.35, -2.22], ["Ta", 0.01, -11.12, -2.22], ["Ta", 2.23, -8.9, -2.22], ["Ta", 4.46, -6.67, -2.24], ["Ta", -2.21, -15.57, 0.01], ["Ta", 0.0, -13.35, 0.01], ["Ta", 2.23, -11.11, 0.0], ["Ta", 4.46, -8.92, 0.0], ["Ta", -2.21, -17.78, 2.24], ["Ta", 0.01, -15.57, 2.24], ["Ta", 2.23, -13.35, 2.25], ["Ta", 4.46, -11.13, 2.23], ["Ta", -6.66, -11.11, -4.44], ["Ta", -4.44, -8.89, -4.44], ["Ta", -2.22, -6.67, -4.44], ["Ta", -0.01, -4.44, -4.44], ["Ta", -4.44, -11.12, -2.22], ["Ta", -2.22, -8.89, -2.22], ["Ta", 0.0, -6.67, -2.23], ["Ta", 2.23, -4.45, -2.21], ["Ta", -4.43, -13.34, 0.0], ["Ta", -2.22, -11.12, 0.0], ["Ta", 0.0, -8.89, 0.0], ["Ta", 2.21, -6.67, 0.01], ["Ta", -4.44, -15.57, 2.23], ["Ta", -2.22, -13.34, 2.23], ["Ta", 0.01, -11.12, 2.23], ["Ta", 2.23, -8.9, 2.23], ["Ta", 4.46, -6.68, 2.24], ["Ta", -2.22, -15.57, 4.45], ["Ta", 0.01, -13.35, 4.45], ["Ta", 2.24, -11.13, 4.46], ["Ta", 4.46, -8.91, 4.46], ["Ta", -6.67, -8.89, -2.22], ["Ta", -4.44, -6.67, -2.22], ["Ta", -2.22, -4.45, -2.22], ["Ta", 0.0, -2.22, -2.23], ["Ta", -6.66, -11.1, 0.01], ["Ta", -4.44, -8.89, 0.0], ["Ta", -2.23, -6.67, 0.0], ["Ta", 0.0, -4.45, 0.01], ["Ta", -4.44, -11.12, 2.22], ["Ta", -2.22, -8.9, 2.22], ["Ta", 0.0, -6.67, 2.23], ["Ta", 2.23, -4.46, 2.23], ["Ta", -4.44, -13.35, 4.46], ["Ta", -2.22, -11.12, 4.44], ["Ta", 0.01, -8.9, 4.45], ["Ta", -8.9, -8.89, 0.0], ["Ta", -6.67, -6.66, 0.0], ["Ta", -4.44, -4.45, 0.0], ["Ta", -2.22, -2.22, 0.0], ["Ta", 0.0, -0.01, 0.0], ["Ta", -6.67, -8.9, 2.23]]}, "notes_on_the_results": {"doubts": ["In r²SCAN, PBEsol and LDA a higher range of η moves the value by over 20%.", "Spin–orbit coupling, which these values lack, could matter for so weak a scatterer, as the cells have 5d atoms. We haven't sized it here, but in our other runs it raised some such defects' resistivities in other hosts by half or more."]}, "run_times": ["relaxations with the learned potential PET-MAD, and not DFT, 4 runs (208 atoms): 29 to 41 s each on 4 vCPUs (AMD EPYC).", "PBEsol relaxation, in VASP, 4 runs (208 atoms): 468 to 1,396 s each on 32 vCPUs (AMD EPYC).", "r²SCAN single point with optical matrix elements, in VASP, 6 runs (208 atoms): 1,004 to 2,194 s each on 32 vCPUs (AMD EPYC, Intel Xeon).", "PBEsol single point with optical matrix elements, in VASP, 6 runs (208 atoms): 798 to 1,339 s each on 32 vCPUs (AMD EPYC, Intel Xeon).", "LDA single point with optical matrix elements, in VASP, 6 runs (208 atoms): 655 to 1,387 s each on 32 vCPUs (AMD EPYC, Intel Xeon)."]}